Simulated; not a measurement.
{"formula": "LaNiAl3", "space_group": "Pnma", "property": "optical response and colour of a metal", "method": {"name": "r²SCAN", "program": "dft", "known_error": "In our tests on 21 metals, its reflectance near 633 nm missed the measured one by 4 percentage points in the median, but by 19 to 28 in copper, TiN and AuAl₂, and in an earlier test by 38 in VN."}, "notes": ["The spectrum is that of independent particles, without local fields or spin–orbit coupling. The free electrons' damping isn't calculated, but taken as 0.1 eV. The transitions between bands are smeared by 0.1 eV, and their lifetimes, which would smooth peaks and dips, are left out.", "A reflectance is a flat surface's at normal incidence, and the colour is that of its mirror reflection in daylight. They and ε are means over polarisations. The film is free-standing and has that mean ε, and the sunlight is AM1.5G. The sphere is far smaller than the wavelength, and a value for a range is a mean over photon energy.", "r²SCAN misplaces the f levels of La, so the transitions from or to them are unreliable.", "The lowest plasmon is taken as the first energy at which ε₁ rises through zero with an ε₂ under 2, or under 5 if that zero is sharp. The strongest peak of energy loss can lie far higher. Over 8 eV ε₁ often grazes zero, so the plasmon can be many eV wide, and another zero could have counted. Its energy hasn't been tested against measurement."], "structure": {"cell": {"a": 8.264, "b": 4.14, "c": 10.938}, "sites": [["La", "4c", 0.1799, 0.25, 0.0093], ["Ni", "4c", 0.1025, 0.25, 0.3561], ["Al", "4c", 0.0526, 0.25, 0.5816], ["Al", "4c", 0.3609, 0.25, 0.7274], ["Al", "4c", 0.3782, 0.25, 0.2766]], "relaxed_in": "r²SCAN", "starting_structure": "a calculated one from the Alexandria database"}, "values": {"unscreened_plasma_energy_of_free_electrons_eV": 3.18, "least_unscreened_plasma_energy_over_polarisations_eV": 2.23, "polarisation_of_plasmon_and_onset": "along b", "lowest_plasmon_eV": 14.13, "interband_onset_eV": null, "reflectance_percent": {"450 nm": 55, "550 nm": 55, "633 nm": 53, "650 nm": 54}, "permittivity_at_633_nm": {"ε1": 2.5, "ε2": 22}, "interband_ε2": {"0.5 eV": 66, "0.75 eV": 38, "1 eV": 30, "1.25 eV": 24, "1.5 eV": 27, "2 eV": 22, "3 eV": 16, "5 eV": 8.9}, "colour_CIELAB": {"L*": 79, "a*": -2, "b*": 0, "C*": 2}, "sunlight_absorbed_by_an_opaque_piece_percent": 43, "daylight_through_a_10_nm_film_percent": 20, "width_of_hyperbolic_range_eV": 0.0, "absorption_of_a_small_sphere_in_water_um2_per_um3": {"400 to 700 nm": 13, "700 to 1350 nm": 5.0}, "mean_interband_ε2_from_800_to_2500_nm": 34}, "ground_state": {"method": "r²SCAN", "program": "dft", "energy_above_hull_meV_per_atom": 37, "magnetic_order": "none"}, "notes_on_the_results": {"notes": ["The free electrons' plasma energy is 3.18 eV (2.4 along a, 4.4 along b and 2.2 along c). The plasmon is given for light polarised along b, where the crystal conducts best. That polarisation's ε₁ first rises through zero at 1.20 eV, but with an ε₂ of 20 that is too damped to count as a plasmon. The lowest zero that is sharp, or has little loss, is the plasmon at 14.13 eV.", "For light polarised along b, the ε₂ of the transitions between bands is already over 1 at 0.3 eV, the lowest energy that is looked at, so no onset is given. A clear window, in which it stays under 1 just above the plasmon, is looked for only where the plasmon lies under 5 eV.", "At 633 nm, depending on the polarisation, it reflects 57% along a, 50% along b and 52% along c, a contrast of 8 points by the unrounded values.", "The absorption of a small sphere of it in water has no strong, clear peak between 0.5 and 5 eV, but rises to 60 μm² per μm³ by 5 eV. The sphere's plasmon needs ε₁ near −3.5 and a small ε₂.", "From 0.83 eV to 1.19 eV, ε₁ is negative for one polarisation and positive for another, and that is the widest of several such stretches. But to count as hyperbolic it has to be larger in size than ε₂ in both, and no such range is 0.05 eV wide. Within that stretch it comes nearest at 1.09 eV, where ε is 5.7 + 28i along a, −4.8 + 22i along b and 1.0 + 31i along c."]}, "run_times": {"this_property": ["r²SCAN single point with independent-particle optics (20 atoms, 168 k-points, 84-point k-mesh for the optics, 257 bands, k·p interpolation between the k-points): 96 s on 16 vCPUs (AMD EPYC)."]}}